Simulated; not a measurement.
{"formula": "TiV6W5", "space_group": "Immm", "property": "plasma frequency and Fermi velocity", "method": {"name": "r²SCAN", "program": "The DFT code and BoltzTraP2 26.3.1", "known_error": "In our tests on 28 metals, its plasma frequencies missed the measured ones by 13% in the median and were mostly too high, most of all in the magnets Fe and FeSn, at 1.7 and 2.6 times the measured."}, "notes": ["BoltzTraP2 interpolated the bands from 4063 irreducible k-points. The sums over the Fermi surface are at 300 K, without spin–orbit coupling. The plasma frequency is Drude's, unscreened. All electrons are taken to have one mean free path λ, which isn't calculated. Correlations that make electrons heavier are left out.", "These are the figures of the magnetic order that is given, and can change much with that order."], "caution": "The crystal's structure or ground state is in some doubt; see the notes after the results.", "values": {"plasma_frequency_eV": 5.83, "rms_fermi_velocity_1e5_m_per_s": 4.49, "resistivity_times_mean_free_path_1e-16_ohm_m2": 7.12, "lowest_plasma_frequency_eV": 5.5, "highest_plasma_frequency_eV": 6.43, "resistivity_times_mean_free_path_along_best_axis_1e-16_ohm_m2": 5.78, "resistivity_times_mean_free_path_along_worst_axis_1e-16_ohm_m2": 8.23, "spin_polarisation_of_current_percent": 2}, "structure": {"cell": {"a": 4.333, "b": 6.148, "c": 13.07}, "sites": [["Ti", "2a", 0, 0, 0], ["V", "4h", 0, 0.244, 0.5], ["V", "8l", 0, 0.2526, 0.1686], ["W", "2d", 0.5, 0, 0.5], ["W", "4i", 0, 0, 0.3325], ["W", "4j", 0.5, 0, 0.1635]], "relaxed_in": "r²SCAN", "starting_structure": "a calculated one from the Alexandria database"}, "ground_state": {"method": "r²SCAN", "program": "dft", "energy_above_hull_meV_per_atom": 17, "magnetic_order": "ferromagnetic", "kind_of_order_is_decided_in_this_method": false}, "notes_on_the_results": {"notes": ["The plasma frequency is 6.43 eV along b, 5.52 along a and 5.50 along c, with a root mean square of 5.83.", "The resistivity times λ is 5.78 × 10⁻¹⁶ Ω m² along b, 7.89 along a and 8.23 along c, with a harmonic mean of 7.12.", "The mean plasma frequency is 4.17 eV for the majority spin and 4.08 eV for the minority spin, which add in squares. In these sums the two spins have 0.51 and 0.43 states per eV and atom, with root-mean-square velocities of 4.36 and 4.63 × 10⁵ m/s. With one relaxation time, the current's spin polarisation is 2%, in favour of the majority spin.", "The remaining notes are on the crystal's structure and ground state.", "The magnetic order is undecided, since the lowest states are too close to rank with confidence. DFT often gives a metal weak moments that the real one lacks, so this one's may not be real."]}, "run_times": {"this_property": ["r²SCAN single point with band energies, 17 runs (12 atoms, 480 k-points, spin-polarised): from 29 s (bands at 77 k-points) to 56 s (bands at 580 k-points) on 16 vCPUs (AMD EPYC), summing to 12 min.", "BoltzTraP2, band interpolation and Boltzmann transport, 4 runs (12 atoms, 28 bands): from 12 s (77 irreducible k-points) to 25 s (1,331 irreducible k-points) on 4 vCPUs (AMD EPYC), summing to 62 s.", "BoltzTraP2, band interpolation and Boltzmann transport (12 atoms, 28 bands, 4,063 irreducible k-points): 67 s on 32 vCPUs (Intel Xeon).", "Together these used 4.0 vCPU-hours."]}}